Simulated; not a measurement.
{"defect": "a vacancy of Ge", "place": "7.9 Å into the Ge from interface 1, Ge(001) under GeO₂", "stack": "GeO₂ on Ge(001)", "series": ["the Ge vacancy in a stack of GeO₂ on Ge(001), by its depth at interface 1, Ge(001) under GeO₂"], "model": "The clean cell has 193 atoms and is 11.4 × 11.4 Å in the plane. It repeats 18 Å of Ge and 11 Å of amorphous GeO₂, with no vacuum. In the plane the Ge has r²SCAN's lattice constant (a = 5.677 Å). The film is one small, fully bonded network of about 3.6 g/cm³, which stands in for the glass. The channel's atoms with one, two and three bonds to O number 4, 4 and 0 at interface 1, and 1, 4 and 3 at interface 2. The cell is one of 48 networks that were annealed by switching bonds under a model of springs, with six H atoms on chosen sorts of site. The learned potential PET-MAD relaxed the lowest, and r²SCAN chose among eight for a low energy, a clean gap, a small field in the channel and a usual density. The cell was aged until 47 anneals and pushes with PET-MAD proposed nothing that r²SCAN put 0.01 eV lower. r²SCAN then relaxed its atoms and its period. A real interface has many local structures, and this is only one.", "method": "Plane-wave PAW DFT in our DFT code, with waves that fade out about a cutoff of 510 eV and end at 561, the one k-point (¼, ¼, ¼) and 0.01 eV of Gaussian smearing. The meta-GGA r²SCAN and the screened hybrid HSE06 each relaxed all the atoms, at a fixed lattice. The learned potential PET-MAD, which knows no charge, relaxed 62 starts near this site and proposed 17 forms. Rough neutral single points, and then the relaxed states' orbitals, suggested which charges could be stable with the Fermi level between about -0.2 and 1.1 eV on HSE06's scale below. No charge past ±4 was tried, nor past ±2 in a cell that differs from the clean one only by an O atom or an added H. r²SCAN relaxed the likeliest forms, and some that were built by rule, with the charge +2, +1, 0, −1, −2, −3 or −4. In each charge that it held, it also relaxed any new form among the lowest two that another learned potential found from those forms and 32 or more distortions. That search had two rounds, whose starts and forms are counted together, repeats included. The second had more and other distortions, and handed up to twice as many forms to r²SCAN. HSE06 relaxed the lowest of them and further starts, with the charge +2, +1, 0, −1, −2, −3 or −4. Each charge's lowest state was then solved again, in every functional, with a free spin and a search for lower electronic states. A charge counts only if it stays at the defect. Its periodic images are removed by this study's own solution of Komsa and Pasquarello's model, with a Gaussian charge and a fitted dipole between layers of calculated permittivity, lined up at the far atoms. As a check, HSE06 relaxed each state again in a cell of twice the area, without that search. A layer's band edges are calculated apart, in the same functional on a k-mesh, and lined up by the potential at its inner atoms. They are the bulk material's, and lack a thin layer's confinement, though a monolayer's are those of the lone sheet. A crystal's have r²SCAN's shift from spin–orbit coupling, which nothing else has, and a glass's lie in the tails of its bands. No energy has vibrations or temperature.", "known_errors": "Against 10 measured levels of dangling bonds at Si and SiC under SiO₂, HSE06 was 0.58 eV off on average (28% of the gap). That failed our check, as it did no better between like cases than predicting no change. On Si its +1/0 levels were on average 0.31 eV too low (28%), and its 0/−1 levels 0.13 eV too high (12%). On SiC those of a C adatom over a second-layer C, which may not be the measured centre, were 2.01 eV too high (62%). Against 46 measured levels of main-group defects in bulk crystals, placed in the middle of such stacks' channels, HSE06 gave a value for 43, and was 0.13 eV off on average (7% of the gap). That missed our marks, but beat predicting no change between like cases. Against 24 measured levels of transition metals placed likewise, HSE06 was 0.18 eV off on average (13% of the gap). That passed our check. Against 9 measured levels in insulators, which are less surely assigned, HSE06 gave a value for 7, and was 0.54 eV off on average (8% of the insulator's calculated gap), mostly too low. That missed our marks, but beat predicting no change between like cases. Against 36 measured valence offsets at insulators, HSE06 was 0.73 eV off on average (36% of their size), mostly too low. That missed our marks, but beat predicting no change between like cases. HSE06's isotropic hyperfine couplings were a median of 22% from 9 measured ones. That missed our marks, but beat predicting no change between like cases. This stack's HSE06 barrier for holes from Ge into amorphous GeO₂, as a mean over its interfaces, is 0.64 eV (16%) under the median of 3 laboratories' measurements, which span 0.9 eV. A 4×4 k-mesh moved r²SCAN's formation energies of seven defects by up to 0.03 eV (about 1%) in a stack on Si that is 12 Å wide, and a Si vacancy's by 0.18 eV (about 5%) in one of 11 Å. The search for forms had one round unless the method says two, and it can miss a lower one, above all in a glass. After one round, a harder search put some charge over 0.1 eV lower in r²SCAN in 18 of 70 random defects, by 0.55 eV on average (19% of those formation energies) and up to 1.3. After two, a third round did so in 8 of 50 others, by 0.47 eV on average (23% of those formation energies) and up to 1.0. A state with fewer than two unpaired electrons had our DFT code's light search for lower electronic states, and its standard one lowered none of 180 such states. In 139 defects, VASP's r²SCAN levels on the same structures differed by 0.02 eV on average (0.8% of the first layer's HSE06 gap).", "notes": ["In r²SCAN charge −4 lies 0.17 eV lower, by its relaxation alone, once the defect has moved to a site nearby, which isn't counted here.", "A cell of twice the area moves HSE06's energy of charge +1 by +0.19 eV, −1 by +0.17 eV, −2 by +0.30 eV and −3 by +0.17 eV, so the values aren't converged to better than that.", "At a level outside the gap of Ge, one of the two charges would in time give its carrier to those bands. It stays at the defect here, since this thin cell's gap is wider or its own atoms hold it."], "conventions": "Edges, levels and orbitals count from each functional's own valence edge of Ge, where that layer comes nearest to the defect. A formation energy has the Fermi level there, and exchanges atoms with Ge. A solid element has its r²SCAN structure, a dense k-mesh, and no spin unless it's Cr, Mn, Fe, Co or Ni. Atoms keep their numbers in the clean stack. The near atoms' places count from the defect's centre, with z across the layers. Each is at its periodic image nearest that, so a bond may cross the cell's edge. An IAO charge is an atom's charge in our DFT code's intrinsic atomic orbitals. A distortion includes any shift of whole layers against each other, which so small a cell can exaggerate.", "the_site_in_the_clean_stack_in_HSE06": {"atoms": [{"atom": "Ge53", "bonds_angstrom": ["Ge 2.443", "Ge 2.447", "Ge 2.449", "Ge 2.457"], "bond_angles_degrees": [108.6, 108.8, 108.8, 109.5, 110.4, 110.9], "iao_charge": 0.0}], "distances_between_its_neighbours_angstrom": [3.97, 3.97, 3.98, 4.01, 4.03, 4.03]}, "band_edges_eV": {"HSE06": {"Ge": {"valence": 0.0, "conduction": 0.67}, "amorphous GeO₂": {"valence": -3.52, "conduction": 1.66}}, "HISS": {"Ge": {"valence": 0.0, "conduction": 0.93}, "amorphous GeO₂": {"valence": -4.02, "conduction": 2.26}}, "TASK": {"Ge": {"valence": 0.0, "conduction": 0.73}, "amorphous GeO₂": {"valence": -3.1, "conduction": 2.13}}, "r²SCAN": {"Ge": {"valence": 0.0, "conduction": 0.26}, "amorphous GeO₂": {"valence": -2.85, "conduction": 1.09}}, "G₀W₀ from HSE06, in the bulk crystal, on HSE06's scale, with no like correction to the defect's levels": {"known_error": "G₀W₀'s edges aren't shown to be better than the hybrids'.", "Ge": {"valence": -0.51, "conduction": 0.27}}}, "lowest held charges as the Fermi level rises through the gap of Ge": {"HSE06": ["0", "−1", "−2"], "HISS": ["0", "−1", "−2", "−3"], "TASK": ["−1", "−2", "−3"], "r²SCAN": ["−1", "−2"]}, "charge_transition_levels": [{"charges": "+1/0", "eV": {"HSE06": -0.36, "HISS": -0.12, "TASK": -0.43, "r²SCAN": -0.45}, "against Ge": {"under the valence edge": ["HSE06", "HISS", "TASK", "r²SCAN"]}, "in_HSE06": {"both_charges_can_be_the_lowest": true, "from the edges of Ge, eV": {"over_valence": -0.36, "under_conduction": 1.02}, "from the edges of amorphous GeO₂, eV": {"over_valence": 3.17, "under_conduction": 2.02}, "at the fixed atoms of charge +1": {"vertical_level_eV": -0.19, "relaxation_energy_eV": 0.17}, "eV in a cell of twice the area": -0.41}}, {"charges": "0/−1", "eV": {"HSE06": 0.05, "HISS": 0.22, "TASK": -0.02, "r²SCAN": -0.13}, "against Ge": {"in the gap": ["HSE06", "HISS"], "under the valence edge": ["TASK", "r²SCAN"]}, "in_HSE06": {"both_charges_can_be_the_lowest": true, "from the edges of Ge, eV": {"over_valence": 0.05, "under_conduction": 0.62}, "from the edges of amorphous GeO₂, eV": {"over_valence": 3.57, "under_conduction": 1.62}, "at the fixed atoms of charge 0": {"vertical_level_eV": 0.15, "relaxation_energy_eV": 0.1}, "at the fixed atoms of charge −1": {"vertical_level_eV": -0.04, "relaxation_energy_eV": 0.09}, "eV in a cell of twice the area": 0.08}}, {"charges": "−1/−2", "eV": {"HSE06": 0.18, "HISS": 0.47, "TASK": 0.19, "r²SCAN": 0.01}, "against Ge": {"in the gap": ["HSE06", "HISS", "TASK", "r²SCAN"]}, "in_HSE06": {"both_charges_can_be_the_lowest": true, "from the edges of Ge, eV": {"over_valence": 0.18, "under_conduction": 0.49}, "from the edges of amorphous GeO₂, eV": {"over_valence": 3.7, "under_conduction": 1.49}, "at the fixed atoms of charge −1": {"vertical_level_eV": 0.36, "relaxation_energy_eV": 0.19}, "at the fixed atoms of charge −2": {"vertical_level_eV": 0.02, "relaxation_energy_eV": 0.16}, "eV in a cell of twice the area": 0.31}}, {"charges": "−2/−3", "eV": {"HSE06": 0.69, "HISS": 0.86, "TASK": 0.64, "r²SCAN": 0.51}, "against Ge": {"over the conduction edge": ["HSE06", "r²SCAN"], "in the gap": ["HISS", "TASK"]}, "in_HSE06": {"both_charges_can_be_the_lowest": true, "from the edges of Ge, eV": {"over_valence": 0.69, "under_conduction": -0.02}, "from the edges of amorphous GeO₂, eV": {"over_valence": 4.21, "under_conduction": 0.98}, "at the fixed atoms of charge −2": {"vertical_level_eV": 0.8, "relaxation_energy_eV": 0.12}, "at the fixed atoms of charge −3": {"vertical_level_eV": 0.61, "relaxation_energy_eV": 0.07}, "eV in a cell of twice the area": 0.56}}, {"charges": "−3/−4", "eV": {"HSE06": 0.94, "HISS": 1.19, "TASK": 0.95, "r²SCAN": 0.75}, "against Ge": {"over the conduction edge": ["HSE06", "HISS", "TASK", "r²SCAN"]}, "in_HSE06": {"both_charges_can_be_the_lowest": true, "from the edges of Ge, eV": {"over_valence": 0.94, "under_conduction": -0.28}, "from the edges of amorphous GeO₂, eV": {"over_valence": 4.46, "under_conduction": 0.72}, "at the fixed atoms of charge −3": {"vertical_level_eV": 1.09, "relaxation_energy_eV": 0.15}, "at the fixed atoms of charge −4": {"vertical_level_eV": 0.86, "relaxation_energy_eV": 0.09}, "eV in a cell of twice the area": 0.73}}], "U = E(q+1) + E(q−1) − 2E(q), in eV, by q": {"0": {"HSE06": 0.4, "HISS": 0.34, "TASK": 0.41, "r²SCAN": 0.32}, "−1": {"HSE06": 0.13, "HISS": 0.25, "TASK": 0.21, "r²SCAN": 0.14}, "−2": {"HSE06": 0.51, "HISS": 0.39, "TASK": 0.45, "r²SCAN": 0.51}, "−3": {"HSE06": 0.25, "HISS": 0.33, "TASK": 0.31, "r²SCAN": 0.24}}, "charge_states": [{"charge": "+1", "formation_energy_eV": {"HSE06": 3.45, "HISS": 3.89, "r²SCAN": 3.32}, "in_HSE06": {"net_spin_moment_mu_B": 1, "atoms": [{"atom": "Ge62", "bonds_angstrom": {"Ge70": 2.497, "Ge54": 2.51, "Ge69": 2.519}, "bond_angles_degrees": [101.4, 102.7, 106.8], "iao_charge": 0.01, "iao_charge_in_the_clean_stack": 0.0}, {"atom": "Ge48", "bonds_angstrom": {"Ge56": 2.466, "Ge38": 2.513, "Ge39": 2.566}, "bond_angles_degrees": [101.1, 101.3, 106.1], "iao_charge": -0.01, "iao_charge_in_the_clean_stack": 0.0}, {"atom": "Ge63", "bonds_angstrom": {"Ge71": 2.451, "Ge52": 2.459, "Ge66": 2.466}, "bond_angles_degrees": [108.3, 109.1, 109.7], "iao_charge": 0.04, "iao_charge_in_the_clean_stack": 0.0}, {"atom": "Ge45", "bonds_angstrom": {"Ge50": 2.445, "Ge34": 2.464, "Ge37": 2.481}, "bond_angles_degrees": [105.1, 106.8, 107.4], "iao_charge": -0.03, "iao_charge_in_the_clean_stack": 0.0}], "distances_across_the_defect_angstrom": {"Ge62–Ge48": 3.21, "Ge62–Ge45": 3.68, "Ge48–Ge63": 3.72, "Ge48–Ge45": 3.74, "Ge62–Ge63": 3.77, "Ge63–Ge45": 3.86}, "largest_move_of_a_host_atom_angstrom": {"within 5 Å": 0.43, "beyond": 0.14}, "hirshfeld_spins": {"Ge45": 0.35, "Ge48": 0.11}, "hyperfine_couplings_MHz": [{"atom": "Ge45", "isotope": "Ge-73", "isotropic": -143.6, "principal_values": [-178.9, -126.2, -125.7]}, {"atom": "Ge48", "isotope": "Ge-73", "isotropic": -72.7, "principal_values": [-82.4, -68.6, -67.2]}, {"atom": "Ge63", "isotope": "Ge-73", "isotropic": 10.8, "principal_values": [7.7, 7.9, 16.8]}, {"atom": "Ge50", "isotope": "Ge-73", "isotropic": -8.2, "principal_values": [-12.3, -6.9, -5.6]}], "localised_orbitals": [{"eV": -0.77, "spin": "up", "filling": 1.0, "share_on_the_near_atoms": 0.36, "largest_shares": {"Ge45": 0.14, "Ge48": 0.05, "Ge29": 0.03, "Ge23": 0.03}}, {"eV": -0.17, "spin": "down", "filling": 0.0, "share_on_the_near_atoms": 0.55, "largest_shares": {"Ge48": 0.15, "Ge45": 0.1, "Ge63": 0.06, "Ge38": 0.04}}, {"eV": -0.08, "spin": "up", "filling": 0.0, "share_on_the_near_atoms": 0.59, "largest_shares": {"Ge48": 0.13, "Ge63": 0.12, "Ge62": 0.08, "Ge39": 0.04}}, {"eV": 0.11, "spin": "down", "filling": 0.0, "share_on_the_near_atoms": 0.59, "largest_shares": {"Ge45": 0.21, "Ge63": 0.09, "Ge37": 0.05, "Ge48": 0.04}}], "included_correction_for_periodic_images_eV": 0.02, "near_atoms_angstrom": {"Ge48": [1.34, 1.15, -1.1], "Ge62": [1.38, -1.14, 1.15], "Ge45": [-1.38, -1.41, -1.26], "Ge63": [-1.41, 1.38, 1.41], "Ge69": [-0.05, -2.64, 2.59], "Ge39": [0.01, 2.69, -2.67], "Ge38": [2.8, -0.08, -2.73], "Ge56": [2.8, 2.78, 0.04], "Ge37": [0.01, -2.85, -2.73], "Ge34": [-2.86, -0.1, -2.73], "Ge52": [-2.82, 2.81, -0.01], "Ge71": [-0.01, 2.8, 2.85], "Ge70": [2.81, 0.03, 2.84], "Ge54": [2.85, -2.82, 0.0], "Ge66": [-2.83, -0.03, 2.86], "Ge50": [-2.88, -2.88, 0.0], "Ge31": [-1.45, 1.33, -4.09]}}, "change of HSE06's formation energy in a cell of twice the area, eV": 0.19}, {"charge": "0", "formation_energy_eV": {"HSE06": 3.09, "HISS": 3.77, "r²SCAN": 2.87}, "in_HSE06": {"net_spin_moment_mu_B": 0, "atoms": [{"atom": "Ge62", "bonds_angstrom": {"Ge70": 2.496, "Ge54": 2.507, "Ge69": 2.526}, "bond_angles_degrees": [101.0, 102.6, 106.6], "iao_charge": 0.04, "iao_charge_in_the_clean_stack": 0.0}, {"atom": "Ge48", "bonds_angstrom": {"Ge56": 2.453, "Ge38": 2.516, "Ge39": 2.59}, "bond_angles_degrees": [98.6, 99.1, 104.1], "iao_charge": -0.06, "iao_charge_in_the_clean_stack": 0.0}, {"atom": "Ge63", "bonds_angstrom": {"Ge52": 2.473, "Ge66": 2.474, "Ge71": 2.5}, "bond_angles_degrees": [104.4, 104.5, 108.6], "iao_charge": 0.04, "iao_charge_in_the_clean_stack": 0.0}, {"atom": "Ge45", "bonds_angstrom": {"Ge50": 2.456, "Ge34": 2.504, "Ge37": 2.569}, "bond_angles_degrees": [97.8, 99.2, 99.4], "iao_charge": -0.12, "iao_charge_in_the_clean_stack": 0.0}], "distances_across_the_defect_angstrom": {"Ge62–Ge48": 3.12, "Ge63–Ge45": 3.34, "Ge62–Ge45": 3.44, "Ge48–Ge45": 3.53, "Ge48–Ge63": 3.58, "Ge62–Ge63": 3.67}, "largest_move_of_a_host_atom_angstrom": {"within 5 Å": 0.5, "beyond": 0.16}, "localised_orbitals": [{"eV": 0.17, "spin": "both", "filling": 0.0, "share_on_the_near_atoms": 0.58, "largest_shares": {"Ge63": 0.14, "Ge48": 0.08, "Ge45": 0.07, "Ge62": 0.05}}, {"eV": 0.33, "spin": "both", "filling": 0.0, "share_on_the_near_atoms": 0.55, "largest_shares": {"Ge62": 0.15, "Ge63": 0.09, "Ge48": 0.05, "Ge39": 0.05}}], "included_correction_for_periodic_images_eV": -0.01, "near_atoms_angstrom": {"Ge48": [1.34, 1.12, -1.02], "Ge45": [-1.31, -1.22, -1.0], "Ge62": [1.4, -1.14, 1.13], "Ge63": [-1.4, 1.23, 1.27], "Ge69": [-0.04, -2.64, 2.56], "Ge39": [0.03, 2.67, -2.63], "Ge37": [-0.03, -2.75, -2.62], "Ge71": [-0.04, 2.71, 2.76], "Ge34": [-2.83, -0.14, -2.67], "Ge38": [2.8, -0.03, -2.71], "Ge56": [2.82, 2.79, 0.01], "Ge52": [-2.83, 2.79, -0.02], "Ge70": [2.82, 0.02, 2.82], "Ge66": [-2.84, -0.05, 2.83], "Ge54": [2.86, -2.83, -0.01], "Ge50": [-2.87, -2.86, -0.05], "Ge31": [-1.46, 1.32, -4.04]}}, "change of HSE06's formation energy in a cell of twice the area, eV": 0.13, "higher_forms_without_the_electronic_search": {"HSE06": [{"eV_higher": 0.13, "net_spin_moment_mu_B": 2}], "r²SCAN": [{"eV_higher": 0.11, "net_spin_moment_mu_B": 2}]}}, {"charge": "−1", "formation_energy_eV": {"HSE06": 3.14, "HISS": 3.99, "r²SCAN": 2.74}, "in_HSE06": {"net_spin_moment_mu_B": 1, "atoms": [{"atom": "Ge62", "bonds_angstrom": {"Ge70": 2.497, "Ge69": 2.513, "Ge54": 2.524}, "bond_angles_degrees": [100.9, 103.3, 105.8], "iao_charge": 0.04, "iao_charge_in_the_clean_stack": 0.0}, {"atom": "Ge48", "bonds_angstrom": {"Ge56": 2.486, "Ge38": 2.518, "Ge39": 2.582}, "bond_angles_degrees": [96.9, 98.8, 101.6], "iao_charge": -0.09, "iao_charge_in_the_clean_stack": 0.0}, {"atom": "Ge63", "bonds_angstrom": {"Ge66": 2.471, "Ge71": 2.472, "Ge52": 2.494}, "bond_angles_degrees": [103.5, 105.2, 105.4], "iao_charge": -0.02, "iao_charge_in_the_clean_stack": 0.0}, {"atom": "Ge45", "bonds_angstrom": {"Ge50": 2.488, "Ge34": 2.515, "Ge37": 2.537}, "bond_angles_degrees": [95.6, 98.0, 98.0], "iao_charge": -0.16, "iao_charge_in_the_clean_stack": 0.0}], "distances_across_the_defect_angstrom": {"Ge62–Ge48": 3.12, "Ge48–Ge45": 3.34, "Ge62–Ge45": 3.37, "Ge63–Ge45": 3.42, "Ge48–Ge63": 3.52, "Ge62–Ge63": 3.56}, "largest_move_of_a_host_atom_angstrom": {"within 5 Å": 0.52, "beyond": 0.15}, "hirshfeld_spins": {"Ge63": 0.24, "Ge48": 0.12, "Ge45": 0.05, "Ge38": 0.04}, "hyperfine_couplings_MHz": [{"atom": "Ge63", "isotope": "Ge-73", "isotropic": -132.8, "principal_values": [-156.8, -121.0, -120.5]}, {"atom": "Ge48", "isotope": "Ge-73", "isotropic": -134.9, "principal_values": [-144.0, -131.1, -129.6]}, {"atom": "Ge45", "isotope": "Ge-73", "isotropic": -55.6, "principal_values": [-59.4, -54.4, -53.0]}, {"atom": "Ge62", "isotope": "Ge-73", "isotropic": -39.1, "principal_values": [-41.3, -38.2, -37.8]}], "localised_orbitals": [{"eV": -0.28, "spin": "up", "filling": 1.0, "share_on_the_near_atoms": 0.42, "largest_shares": {"Ge45": 0.12, "Ge48": 0.06, "Ge50": 0.04, "Ge56": 0.04}}, {"eV": -0.19, "spin": "down", "filling": 1.0, "share_on_the_near_atoms": 0.41, "largest_shares": {"Ge45": 0.11, "Ge48": 0.07, "Ge50": 0.04, "Ge56": 0.04}}, {"eV": -0.04, "spin": "up", "filling": 1.0, "share_on_the_near_atoms": 0.51, "largest_shares": {"Ge63": 0.11, "Ge48": 0.08, "Ge45": 0.05, "Ge62": 0.05}}, {"eV": 0.39, "spin": "down", "filling": 0.0, "share_on_the_near_atoms": 0.58, "largest_shares": {"Ge48": 0.12, "Ge63": 0.09, "Ge62": 0.08, "Ge39": 0.05}}, {"eV": 0.47, "spin": "up", "filling": 0.0, "share_on_the_near_atoms": 0.53, "largest_shares": {"Ge62": 0.17, "Ge63": 0.07, "Ge54": 0.05, "Ge39": 0.05}}, {"eV": 0.65, "spin": "down", "filling": 0.0, "share_on_the_near_atoms": 0.57, "largest_shares": {"Ge63": 0.17, "Ge62": 0.12, "Ge54": 0.05, "Ge52": 0.05}}], "included_correction_for_periodic_images_eV": 0.05, "near_atoms_angstrom": {"Ge48": [1.26, 1.07, -1.06], "Ge45": [-1.2, -1.21, -1.06], "Ge62": [1.34, -1.13, 1.16], "Ge63": [-1.32, 1.23, 1.34], "Ge69": [-0.06, -2.65, 2.58], "Ge39": [0.03, 2.68, -2.66], "Ge37": [-0.05, -2.79, -2.67], "Ge34": [-2.81, -0.16, -2.67], "Ge56": [2.77, 2.75, -0.03], "Ge38": [2.79, -0.03, -2.73], "Ge52": [-2.79, 2.76, 0.02], "Ge71": [-0.06, 2.77, 2.81], "Ge54": [2.82, -2.8, -0.02], "Ge70": [2.81, 0.02, 2.82], "Ge50": [-2.83, -2.82, -0.09], "Ge66": [-2.84, -0.01, 2.84], "Ge31": [-1.46, 1.32, -4.05]}}, "change of HSE06's formation energy in a cell of twice the area, eV": 0.17}, {"charge": "−2", "formation_energy_eV": {"HSE06": 3.31, "HISS": 4.46, "r²SCAN": 2.75}, "in_HSE06": {"net_spin_moment_mu_B": 0, "atoms": [{"atom": "Ge62", "bonds_angstrom": {"Ge69": 2.47, "Ge70": 2.49, "Ge54": 2.597}, "bond_angles_degrees": [99.0, 100.9, 105.6], "iao_charge": 0.01, "iao_charge_in_the_clean_stack": 0.0}, {"atom": "Ge48", "bonds_angstrom": {"Ge38": 2.523, "Ge56": 2.531, "Ge39": 2.534}, "bond_angles_degrees": [95.0, 96.6, 98.9], "iao_charge": -0.14, "iao_charge_in_the_clean_stack": 0.0}, {"atom": "Ge63", "bonds_angstrom": {"Ge71": 2.474, "Ge66": 2.483, "Ge52": 2.579}, "bond_angles_degrees": [99.0, 100.9, 103.9], "iao_charge": -0.01, "iao_charge_in_the_clean_stack": 0.0}, {"atom": "Ge45", "bonds_angstrom": {"Ge34": 2.513, "Ge37": 2.527, "Ge50": 2.531}, "bond_angles_degrees": [94.3, 96.5, 98.5], "iao_charge": -0.15, "iao_charge_in_the_clean_stack": 0.0}], "distances_across_the_defect_angstrom": {"Ge48–Ge45": 3.14, "Ge62–Ge63": 3.2, "Ge62–Ge48": 3.26, "Ge63–Ge45": 3.33, "Ge62–Ge45": 3.34, "Ge48–Ge63": 3.39}, "largest_move_of_a_host_atom_angstrom": {"within 5 Å": 0.53, "beyond": 0.06}, "localised_orbitals": [{"eV": -0.02, "spin": "both", "filling": 1.0, "share_on_the_near_atoms": 0.5, "largest_shares": {"Ge45": 0.16, "Ge48": 0.07, "Ge50": 0.05, "Ge56": 0.05}}, {"eV": 0.04, "spin": "both", "filling": 1.0, "share_on_the_near_atoms": 0.52, "largest_shares": {"Ge48": 0.12, "Ge62": 0.07, "Ge63": 0.06, "Ge39": 0.05}}, {"eV": 0.81, "spin": "both", "filling": 0.0, "share_on_the_near_atoms": 0.56, "largest_shares": {"Ge62": 0.14, "Ge63": 0.13, "Ge54": 0.07, "Ge52": 0.06}}], "included_correction_for_periodic_images_eV": 0.17, "near_atoms_angstrom": {"Ge48": [1.1, 1.06, -1.16], "Ge45": [-1.13, -1.15, -1.11], "Ge62": [1.18, -1.09, 1.29], "Ge63": [-1.16, 1.09, 1.36], "Ge52": [-2.69, 2.68, 0.03], "Ge69": [-0.07, -2.72, 2.66], "Ge56": [2.7, 2.7, -0.08], "Ge54": [2.75, -2.73, 0.03], "Ge37": [-0.04, -2.78, -2.7], "Ge39": [0.07, 2.75, -2.74], "Ge34": [-2.8, -0.14, -2.7], "Ge38": [2.77, 0.02, -2.74], "Ge50": [-2.78, -2.78, -0.11], "Ge71": [-0.05, 2.75, 2.82], "Ge70": [2.79, -0.01, 2.85], "Ge66": [-2.81, -0.02, 2.85], "Ge31": [-1.46, 1.37, -4.07]}}, "change of HSE06's formation energy in a cell of twice the area, eV": 0.3}, {"charge": "−3", "formation_energy_eV": {"HSE06": 4.0, "HISS": 5.32, "r²SCAN": 3.27}, "in_HSE06": {"net_spin_moment_mu_B": 1, "atoms": [{"atom": "Ge62", "bonds_angstrom": {"Ge69": 2.486, "Ge70": 2.497, "Ge54": 2.533}, "bond_angles_degrees": [99.2, 101.4, 102.0], "iao_charge": -0.06, "iao_charge_in_the_clean_stack": 0.0}, {"atom": "Ge48", "bonds_angstrom": {"Ge38": 2.535, "Ge39": 2.542, "Ge56": 2.543}, "bond_angles_degrees": [94.1, 95.5, 98.5], "iao_charge": -0.11, "iao_charge_in_the_clean_stack": 0.0}, {"atom": "Ge63", "bonds_angstrom": {"Ge71": 2.483, "Ge66": 2.495, "Ge52": 2.528}, "bond_angles_degrees": [98.6, 100.2, 100.4], "iao_charge": -0.09, "iao_charge_in_the_clean_stack": 0.0}, {"atom": "Ge45", "bonds_angstrom": {"Ge34": 2.517, "Ge37": 2.53, "Ge50": 2.542}, "bond_angles_degrees": [93.7, 96.0, 98.7], "iao_charge": -0.12, "iao_charge_in_the_clean_stack": 0.0}], "distances_across_the_defect_angstrom": {"Ge48–Ge45": 3.07, "Ge62–Ge48": 3.18, "Ge63–Ge45": 3.25, "Ge62–Ge45": 3.27, "Ge48–Ge63": 3.28, "Ge62–Ge63": 3.32}, "largest_move_of_a_host_atom_angstrom": {"within 5 Å": 0.58, "beyond": 0.08}, "hirshfeld_spins": {"Ge62": 0.18, "Ge63": 0.15, "Ge54": 0.07, "Ge52": 0.06}, "hyperfine_couplings_MHz": [{"atom": "Ge62", "isotope": "Ge-73", "isotropic": -162.0, "principal_values": [-178.9, -154.3, -152.8]}, {"atom": "Ge63", "isotope": "Ge-73", "isotropic": -127.4, "principal_values": [-141.2, -121.1, -120.0]}, {"atom": "Ge54", "isotope": "Ge-73", "isotropic": -17.6, "principal_values": [-26.3, -13.7, -13.0]}, {"atom": "Ge52", "isotope": "Ge-73", "isotropic": -10.3, "principal_values": [-18.0, -6.6, -6.2]}], "localised_orbitals": [{"eV": 0.18, "spin": "down", "filling": 1.0, "share_on_the_near_atoms": 0.5, "largest_shares": {"Ge45": 0.14, "Ge48": 0.1, "Ge50": 0.06, "Ge56": 0.05}}, {"eV": 0.25, "spin": "up", "filling": 1.0, "share_on_the_near_atoms": 0.54, "largest_shares": {"Ge48": 0.11, "Ge63": 0.07, "Ge62": 0.07, "Ge39": 0.05}}, {"eV": 0.37, "spin": "down", "filling": 1.0, "share_on_the_near_atoms": 0.55, "largest_shares": {"Ge63": 0.1, "Ge48": 0.08, "Ge62": 0.07, "Ge45": 0.05}}, {"eV": 0.63, "spin": "up", "filling": 1.0, "share_on_the_near_atoms": 0.49, "largest_shares": {"Ge62": 0.12, "Ge63": 0.1, "Ge54": 0.05, "Ge52": 0.05}}, {"eV": 1.08, "spin": "down", "filling": 0.0, "share_on_the_near_atoms": 0.57, "largest_shares": {"Ge62": 0.15, "Ge63": 0.12, "Ge54": 0.07, "Ge52": 0.06}}], "included_correction_for_periodic_images_eV": 0.37, "near_atoms_angstrom": {"Ge48": [1.06, 1.03, -1.13], "Ge45": [-1.11, -1.13, -1.09], "Ge62": [1.25, -1.13, 1.18], "Ge63": [-1.19, 1.12, 1.25], "Ge69": [-0.03, -2.7, 2.62], "Ge56": [2.69, 2.68, -0.07], "Ge37": [-0.03, -2.78, -2.68], "Ge38": [2.76, 0.0, -2.71], "Ge52": [-2.74, 2.73, 0.06], "Ge34": [-2.8, -0.13, -2.67], "Ge39": [0.07, 2.75, -2.72], "Ge71": [-0.1, 2.73, 2.79], "Ge50": [-2.78, -2.77, -0.09], "Ge54": [2.8, -2.79, 0.05], "Ge70": [2.79, -0.05, 2.82], "Ge66": [-2.8, 0.03, 2.82], "Ge31": [-1.47, 1.38, -4.06]}}, "change of HSE06's formation energy in a cell of twice the area, eV": 0.17}, {"charge": "−4", "formation_energy_eV": {"HSE06": 4.94, "HISS": 6.52, "r²SCAN": 4.02}, "in_HSE06": {"net_spin_moment_mu_B": 0, "atoms": [{"atom": "Ge62", "bonds_angstrom": {"Ge54": 2.488, "Ge69": 2.509, "Ge70": 2.513}, "bond_angles_degrees": [97.7, 97.9, 100.2], "iao_charge": -0.12, "iao_charge_in_the_clean_stack": 0.0}, {"atom": "Ge48", "bonds_angstrom": {"Ge38": 2.554, "Ge56": 2.56, "Ge39": 2.565}, "bond_angles_degrees": [92.2, 93.8, 97.0], "iao_charge": -0.07, "iao_charge_in_the_clean_stack": 0.0}, {"atom": "Ge63", "bonds_angstrom": {"Ge52": 2.491, "Ge71": 2.494, "Ge66": 2.514}, "bond_angles_degrees": [96.6, 97.6, 98.9], "iao_charge": -0.14, "iao_charge_in_the_clean_stack": 0.0}, {"atom": "Ge45", "bonds_angstrom": {"Ge34": 2.52, "Ge37": 2.528, "Ge50": 2.545}, "bond_angles_degrees": [93.5, 96.0, 99.2], "iao_charge": -0.09, "iao_charge_in_the_clean_stack": 0.0}], "distances_across_the_defect_angstrom": {"Ge48–Ge45": 3.0, "Ge62–Ge48": 3.03, "Ge48–Ge63": 3.13, "Ge63–Ge45": 3.19, "Ge62–Ge45": 3.2, "Ge62–Ge63": 3.37}, "largest_move_of_a_host_atom_angstrom": {"within 5 Å": 0.67, "beyond": 0.11}, "localised_orbitals": [{"eV": 0.35, "spin": "both", "filling": 1.0, "share_on_the_near_atoms": 0.49, "largest_shares": {"Ge45": 0.14, "Ge48": 0.08, "Ge56": 0.06, "Ge50": 0.06}}, {"eV": 0.56, "spin": "both", "filling": 1.0, "share_on_the_near_atoms": 0.54, "largest_shares": {"Ge63": 0.09, "Ge48": 0.09, "Ge62": 0.07, "Ge39": 0.05}}, {"eV": 0.89, "spin": "both", "filling": 1.0, "share_on_the_near_atoms": 0.51, "largest_shares": {"Ge62": 0.12, "Ge63": 0.1, "Ge54": 0.06, "Ge52": 0.05}}], "included_correction_for_periodic_images_eV": 0.65, "near_atoms_angstrom": {"Ge48": [1.01, 1.0, -1.06], "Ge45": [-1.1, -1.14, -1.08], "Ge63": [-1.19, 1.14, 1.15], "Ge62": [1.28, -1.14, 1.06], "Ge69": [0.01, -2.68, 2.58], "Ge56": [2.67, 2.67, -0.06], "Ge38": [2.73, -0.01, -2.66], "Ge39": [0.07, 2.75, -2.68], "Ge34": [-2.79, -0.12, -2.65], "Ge37": [-0.02, -2.79, -2.66], "Ge71": [-0.13, 2.71, 2.77], "Ge52": [-2.76, 2.76, 0.1], "Ge50": [-2.77, -2.77, -0.08], "Ge66": [-2.78, 0.07, 2.78], "Ge70": [2.77, -0.1, 2.79], "Ge54": [2.83, -2.83, 0.1], "Ge31": [-1.46, 1.38, -4.04]}}, "change of HSE06's formation energy in a cell of twice the area, eV": -0.04}], "HSE06's levels beyond that range, without the electronic search, eV": {"+2/+1": -0.58}, "charges_tried_and_not_held": {"r²SCAN": {"+2": "a hole lay in the stack's own filled states, wholly or in part"}}, "agreement_of_the_functionals": {"formation_energies_of_one_sign": "6 of 6"}, "run_times": ["r²SCAN relaxation in our DFT code, 29 runs (192 to 193 atoms): 119 to 560 s each on 16 vCPUs (AMD EPYC).", "search of the defect's forms with the learned potential PET-MAD, 2 runs (192 atoms): 204 to 262 s each on 16 vCPUs (AMD EPYC, Intel Xeon).", "r²SCAN single point with a search for lower states in our DFT code, 6 runs (192 to 193 atoms): 149 to 256 s each on 16 vCPUs (AMD EPYC).", "r²SCAN rough single points on the proposed forms in our DFT code, 5 runs (192 atoms): 24 to 141 s each on 16 vCPUs (AMD EPYC).", "r²SCAN relaxation in our DFT code, 5 runs (192 atoms): 14 to 28 s each on one H200.", "r²SCAN relaxation in our DFT code, 3 runs (192 atoms): 17 to 27 s each on one H100.", "relaxations with a learned potential, and not DFT, 12 runs (192 atoms): 3 to 7 s each on one shared H100.", "r²SCAN single point with a search for lower states in our DFT code (192 atoms): 20 s on one H200.", "HSE06 relaxation in our DFT code (193 atoms): 317 s on 32 vCPUs (AMD EPYC).", "HSE06 single point with a search for lower states in our DFT code, 13 runs (192 to 193 atoms): 40 to 92 s each on one H200.", "HSE06 relaxation in our DFT code, 12 runs (192 to 386 atoms): 16 to 119 s each on one H200.", "HSE06 relaxation in our DFT code, 3 runs (192 to 385 atoms): 25 to 53 s each on one H100.", "HSE06 single point with a search for lower states in our DFT code, 3 runs (192 atoms): 45 to 54 s each on one H100.", "HISS single point with a search for lower states in our DFT code, 5 runs (192 to 193 atoms): 54 to 84 s each on one H200.", "HISS single point with a search for lower states in our DFT code, 2 runs (192 atoms): 65 to 67 s each on one H100.", "TASK single point with a search for lower states in our DFT code, 6 runs (192 to 193 atoms): 150 to 311 s each on 16 vCPUs (AMD EPYC).", "TASK single point with a search for lower states in our DFT code (192 atoms): 22 s on one H100."]}